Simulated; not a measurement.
{"formula": "InGa2Sb3", "space_group": "Cc", "property": "refractive index and optical absorption", "method": {"name": "r²SCAN+rVV10 by independent particles, moved to HSE06's gap, without excitons, local fields, phonons or spin–orbit coupling", "program": "dft", "known_error": "In our tests on 54 crystals with direct gaps over 1.2 eV, it missed the refractive index measured below the gap by 3% on average, while Abbe numbers were about a quarter too high, and absorption near the edge was often only half the measured."}, "notes": ["The remaining notes are on the crystal's structure and ground state.", "The ground state's two gaps alone don't show whether spin–orbit coupling has inverted the bands.", "With spin–orbit coupling a gap in r²SCAN+rVV10 is usually too narrow, unless the bands are inverted, so it needn't be nearer the real one than the gap without."], "caution": "Some of these results are doubtful; see the notes after them.", "structure": {"cell": {"a": 7.64, "b": 13.249, "c": 7.629, "beta": 109.3}, "sites": [["In", "4a", 0, 0.0855, 0], ["Ga", "4a", 0.0002, 0.4168, -0.0002], ["Ga", "4a", 0.4995, 0.246, 0.9993], ["Sb", "4a", 0.3652, 0.4079, 0.1119], ["Sb", "4a", 0.3684, 0.2412, 0.6294], ["Sb", "4a", 0.3898, 0.0817, 0.1312]], "relaxed_in": "r²SCAN+rVV10", "starting_structure": "a calculated one from the Alexandria database"}, "values": {"refractive_index_at_long_wavelengths": 3.75, "electronic_permittivity": 14.0, "refractive_index_at_589_nm": 5.06, "refractive_index_at_589_nm_by_polarisation": {"at 10° from c": 4.98, "at 30° from a": 5.06, "along b": 5.13}, "birefringence_at_long_wavelengths": 0.007, "birefringence_at_589_nm": 0.149, "abbe_number": null, "onset_of_direct_absorption_at_1_per_μm_eV": 0.74, "onset_above_band_gap_eV": 0.09, "onset_of_direct_absorption_at_10_per_μm_eV": 1.87, "direct_absorption_at_589_nm_per_μm": 26, "efficiency_of_an_ideal_solar_cell_0.5_μm_thick_by_direct_absorption_percent": 19.4}, "ground_state": {"method": "r²SCAN+rVV10", "program": "dft", "energy_above_hull_meV_per_atom": 7, "magnetic_order": "none"}, "notes_on_the_results": {"notes": ["Every transition is moved up by 0.33 eV, which makes the least direct gap 0.65 eV, as in HSE06. That is also its band gap.", "The transition across r²SCAN+rVV10's least direct gap, at Γ, is allowed: its Kane energy 2|p|²/m is 17.33 eV, as a mean over polarisations. That is summed over the 3 transitions within about 0.03 eV of the lowest.", "The polarisations' onsets lie close together: their spread, from where one reaches 1 per μm to where all do, is 0.02 eV.", "Up to 8 eV, the mean ε₂, smoothed, has peaks of 16 at 2.3 eV and 26 at 4.2 eV.", "Light of 589 nm lies above the direct gap, so the index there is the real part of a complex one, which we haven't tested and which can change fast with the wavelength. The mean index doesn't rise from 656 nm to 486, where it is 4.67 and 3.82, so it has no Abbe number.", "Sunlight (AM1.5G) offers 61.1 mA/cm² above the band gap of 0.65 eV, of which a film 500 nm thick on a mirror, with no reflection at its front, absorbs 56.4. With only the radiative loss of a perfect absorber with that gap, a film's efficiency would be 19.4%. That is as uncertain as the absorption near the edge.", "The shift exceeds the gap that it corrects, so the strength of the absorption near the edge is uncertain.", "Spin–orbit coupling, which is left out, narrows the least direct gap by 0.25 eV, and may move the onsets by as much. A solar cell's efficiency could be far from this one.", "The onsets share the error of HSE06's gap. In our tests on 27 semiconductors to which it gave under 1 eV, HSE06 missed the measured gap by 0.2 eV on average.", "The remaining notes are on the crystal's structure and ground state.", "In r²SCAN+rVV10, a gap as narrow as this crystal's is often half the real one, or less."]}, "run_times": {"this_property": ["HSE06 single point with band energies (12 atoms, 36 k-points, bands at 1 k-point): 40 s on 16 vCPUs (AMD EPYC).", "r²SCAN+rVV10 single point with independent-particle optics, 2 runs (12 atoms, 96 k-points): 26 s (1 k-point for the optics, 17 empty bands) and 17 min (64 empty bands) on 16 vCPUs (AMD EPYC).", "Together these used 4.9 vCPU-hours."]}}